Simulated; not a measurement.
{"formula": "ScRuCuGa", "space_group": "F-43m", "property": "optical response and colour of a metal", "method": {"name": "r²SCAN", "program": "dft", "known_error": "In our tests on 21 metals, its reflectance near 633 nm missed the measured one by 4 percentage points in the median, but by 19 to 28 in copper, TiN and AuAl₂, and in an earlier test by 38 in VN."}, "notes": ["The spectrum is that of independent particles, without local fields or spin–orbit coupling. The free electrons' damping isn't calculated, but taken as 0.1 eV. The transitions between bands are smeared by 0.1 eV, and their lifetimes, which would smooth peaks and dips, are left out.", "A reflectance is a flat surface's at normal incidence, and the colour is that of its mirror reflection in daylight. They and ε are means over polarisations. The film is free-standing and has that mean ε, and the sunlight is AM1.5G. The sphere is far smaller than the wavelength, and a value for a range is a mean over photon energy. The dip is the lowest clear local minimum from 390 to 750 nm, and its place is only rough.", "r²SCAN puts the filled d bands of Cu too high, so any transitions from them begin too low, in a true metal by some tenths of an eV.", "The lowest plasmon is taken as the first energy at which ε₁ rises through zero with an ε₂ under 2, or under 5 if that zero is sharp. The strongest peak of energy loss can lie far higher. Over 8 eV ε₁ often grazes zero, so the plasmon can be many eV wide, and another zero could have counted. Its energy hasn't been tested against measurement."], "values": {"unscreened_plasma_energy_of_free_electrons_eV": 5.44, "lowest_plasmon_eV": 14.83, "interband_onset_eV": null, "reflectance_percent": {"450 nm": 47, "550 nm": 45, "633 nm": 41, "650 nm": 42}, "permittivity_at_633_nm": {"ε1": 2.7, "ε2": 12}, "dip_in_reflectance": {"wavelength_nm": 620, "reflectance_percent": 41}, "interband_ε2": {"0.5 eV": 43, "0.75 eV": 55, "1 eV": 30, "1.25 eV": 12, "1.5 eV": 12, "2 eV": 12, "3 eV": 14, "5 eV": 8.2}, "colour_CIELAB": {"L*": 72, "a*": -2, "b*": -4, "C*": 4}, "sunlight_absorbed_by_an_opaque_piece_percent": 42, "daylight_through_a_10_nm_film_percent": 30, "absorption_of_a_small_sphere_in_water_um2_per_um3": {"400 to 700 nm": 16, "700 to 1350 nm": 8.0}, "mean_interband_ε2_from_800_to_2500_nm": 30}, "structure": {"cell": {"a": 6.172}, "sites": [["Sc", "4a", 0, 0, 0], ["Ru", "4c", 0.25, 0.25, 0.25], ["Cu", "4d", 0.75, 0.75, 0.75], ["Ga", "4b", 0.5, 0.5, 0.5]], "relaxed_in": "r²SCAN", "starting_structure": "a calculated one from the Open Quantum Materials Database"}, "ground_state": {"method": "r²SCAN", "program": "dft", "energy_above_hull_meV_per_atom": 109, "magnetic_order": "none"}, "notes_on_the_results": {"notes": ["The mean ε₁ first rises through zero at 1.79 eV, but with an ε₂ of 12 that is too damped to count as a plasmon. The lowest zero that is sharp, or has little loss, is the plasmon at 14.83 eV.", "Up to 8 eV, the mean ε₂ of the transitions between bands has local peaks of 16 at 2.6 eV and 16 at 4.5 eV. It is already over 1 at 0.3 eV, the lowest energy that is looked at, so no onset is given. A clear window, in which it stays under 1 just above the plasmon, is looked for only where the plasmon lies under 5 eV.", "Between 0.5 and 5 eV, a small sphere of it in water absorbs with its most prominent peak at 3.20 eV, where its cross-section for each volume is 30 μm² per μm³ and ε is 0.25 + 10i. By 5 eV that cross-section has risen further, to 61. The sphere's plasmon needs ε₁ near −3.5 and a small ε₂."]}, "run_times": {"this_property": ["r²SCAN single point with independent-particle optics (4 atoms, 1,024 k-points, 60 bands, k·p interpolation between the k-points): 37 s on 4 vCPUs (Intel Xeon)."]}}